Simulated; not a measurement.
{"formula": "Cs2RbPb2Cl7", "space_group": "I4/mmm", "property": "spin–orbit splittings at the band edges", "method": {"name": "r²SCAN with spin–orbit coupling", "program": "dft", "known_error": "In our tests on 11 semiconductors with no atom heavier than tellurium, r²SCAN's split-off energies were typically 5% under the measured ones (in Carrier and Wei, arXiv:cond-mat/0403409), while its gaps are usually too narrow, and its spin splittings have had only one test against measurement (Sakano et al., arXiv:1205.3005)."}, "notes": ["The bands, and so the gap, were made self-consistent with spin–orbit coupling, with no atom moved.", "The crystal has an inversion, which with time reversal keeps every level twofold, so no band's spins are split.", "Coordinates of k are in the reciprocal axes of the conventional cell.", "The remaining notes are on the crystal's structure and ground state.", "Without spin–orbit coupling, the gap in r²SCAN+rVV10 of a halide of Tl or Pb is typically about 10% too narrow.", "With spin–orbit coupling a gap in r²SCAN+rVV10 is usually too narrow, so it needn't be nearer the real one than the gap without."], "structure": {"cell": {"a": 5.593, "c": 28.097}, "sites": [["Cs", "4e", 0, 0, 0.1791], ["Rb", "2a", 0, 0, 0], ["Pb", "4e", 0, 0, 0.3994], ["Cl", "2b", 0, 0, 0.5], ["Cl", "4e", 0, 0, 0.2988], ["Cl", "8g", 0, 0.5, 0.0926]], "relaxed_in": "r²SCAN+rVV10", "starting_structure": "a calculated one from the Alexandria database"}, "values": {"r²SCAN_gap_without_the_coupling_eV": 2.82, "r²SCAN_gap_with_the_coupling_eV": 1.79, "valence_top_at": "zone-boundary point k = (0.5, 0.5, 0)", "conduction_bottom_at": "zone-boundary point k = (0.5, 0.5, 0)", "valence_spin_splitting_meV": 0, "valence_spin_splitting_coefficient_α_eV_Å": 0, "conduction_spin_splitting_meV": 0, "conduction_spin_splitting_coefficient_α_eV_Å": 0}, "ground_state": {"method": "r²SCAN+rVV10", "program": "dft", "energy_above_hull_meV_per_atom": 49, "magnetic_order": "none"}, "notes_on_the_results": {"notes": ["Without the coupling, neither edge is a threefold level that lies clear of the other bands, so no split-off energy is given."]}, "run_times": {"this_property": ["r²SCAN single point, 2 runs (12 atoms): 5 s (25 k-points) and 11 s (100 k-points) on 4 vCPUs.", "r²SCAN single point with band energies, 2 runs (12 atoms, 25 k-points): 14 s (bands at 7 k-points) and 24 s (bands at 29 k-points) on 4 vCPUs (Intel Xeon).", "r²SCAN+SOC single point with band energies (12 atoms, 25 k-points, with a search for the band edges over many further k-points): 6 s on 16 vCPUs (AMD EPYC).", "Together these used 5.2 vCPU-minutes."]}}